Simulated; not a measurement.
{"formula": "Ba2PaN3", "space_group": "C2/m", "property": "band gap", "method": {"name": "HSE06, without phonons or spin–orbit coupling, but for the values that name the coupling", "program": "dft", "known_error": "In our three tests on gaps that end in an empty f level, HSE06 without spin–orbit coupling lay 0 to 1.1 eV above the measured optical gap."}, "notes": ["The change that spin–orbit coupling makes to the gap is from HSE06 made self-consistent with it.", "Coordinates of k are in the reciprocal axes of the conventional cell.", "The remaining notes are on the crystal's structure and ground state.", "Few compounds of Pa have been made, so a missing competing phase is likelier than usual."], "structure": {"cell": {"a": 6.509, "b": 11.19, "c": 6.754, "beta": 108.32}, "sites": [["Ba", "2a", 0, 0, 0], ["Ba", "2d", 0, 0.5, 0.5], ["Ba", "4g", 0, 0.3378, 0], ["Pa", "4h", 0, 0.1659, 0.5], ["N", "4i", 0.1728, 0, 0.6891], ["N", "8j", 0.2359, 0.1949, 0.3002]], "relaxed_in": "r²SCAN", "starting_structure": "a calculated one from the Alexandria database"}, "values": {"band_gap_eV": 1.32, "gap_type": "indirect", "valence_top_at": "Γ", "conduction_bottom_at": "zone-boundary point k = (0.5, 0.5, −0.5)", "least_direct_gap_eV": 1.44, "least_direct_gap_at": "zone-boundary point k = (0, 1, 0)", "band_gap_with_spin_orbit_eV": 1.28, "gap_type_with_spin_orbit": "indirect, but nearly direct", "least_direct_gap_with_spin_orbit_eV": 1.29}, "ground_state": {"method": "r²SCAN", "program": "dft", "energy_above_hull_meV_per_atom": 0, "band_gap_eV": 0.7, "band_gap_with_spin_orbit_eV": 0.58, "magnetic_order": "none"}, "notes_on_the_results": {"notes": ["The coupling changes the ground state's gap by at most a third, and on average narrows its direct gaps by under a third of the least one, so the bands are taken not to be inverted by it."]}, "run_times": {"this_property": ["HSE06 single point (12 atoms, 64 k-points): 69 s on 16 vCPUs (Intel Xeon).", "HSE06 single point with band energies, 2 runs (12 atoms, bands at 5 k-points): 49 s (3×3×3 k-mesh) and 2.1 min (45 k-points) on 16 vCPUs.", "HSE06+SOC single point with band energies (12 atoms, 45 k-points, bands at 2 k-points): 8.0 min on 16 vCPUs (AMD EPYC).", "Together these used 3.2 vCPU-hours."]}}